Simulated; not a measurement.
{"series": "A molecule breaks one of a surface atom's bonds (the etchant: HF; the proton's relay: HF; the surface: Si₀.₅Ge₀.₅(100), with OH on each dimer's Si and H on its Ge, on alternate sides of the row; the site: 2; the atom's end groups: (OH); the atom's bonds to the solid: 3; the kind of bond: one to the solid)", "what_changes": "the bond", "about": "These values are gathered from the members' own records, and the series may have further members that aren't given here. A pair of members is compared in the methods that have both. The methods disagree on it if two put it in opposite orders, each by more than any stated margin, and it's otherwise too close to tell if one is within that margin. Signs are counted likewise. A percentage is null where the mean size is within the margin. Agreement between methods doesn't show that they're right.", "quantities": [{"quantity": "the barrier from the lowest earlier minimum on the surface to the saddle, in eV", "methods_and_checks": ["Plane-wave PAW DFT on slabs in VASP 6.6.1, with no zero-point terms. A learned potential proposed the structures, r²SCAN+rVV10 converged them, and any other method is a single point on those. Where 17 saddles from the same search were set against experiments, mostly for small molecules on silicon and metals, r²SCAN+rVV10's energy from the gas was off by 0.38 eV on average (70% of their mean size), and too low in 16. Against seven measured activation energies of eliminations from silanes, halodisilanes and germanes in the gas, r²SCAN+rVV10 with zero-point terms was off by 0.18 eV on average (8%), and missed our mark on the changes between like reactions (0.28 eV off, or about 100% of their mean size). On those molecules ωB97M-V (7%) and CCSD(T) (5%) met our marks. The highest step of one atom's removal didn't predict the measured activation energies of eight whole etches of Si and SiO₂, and missed our mark. Three of those, all by halogens or their atoms, had a stage for which no path to a stable product was found, and the other five were off by 0.8 eV on average (about 80%). These checks, and any counts of repeated searches, are from calculations in our DFT code, another code. The quickest 26 of 28 steps that were searched afresh in both codes had the same sort of outcome, though in one a search found only a part of the path. Their r²SCAN+rVV10 barriers and other energies differed by a mean 0.018 eV (under 2%), and by at most 0.05 eV but for two reaction energies (0.13 and 0.28 eV), whose searches probably found different products. The other 2 weren't compared. RPBE has no dispersion term, so can put a state that dispersion binds, as it does a large adsorbed molecule, far too high. The methods' agreement is therefore also counted without it. A value “on a cluster” is a hybrid's on the slab, corrected to the named method on a cluster that is cut from it, and so isn't independent of that hybrid's."], "members": [{"member": "to *Ge (a back bond)", "note": "Its own record lists a doubt.", "r²SCAN+rVV10": 1.67, "HSE06-D3(BJ)": 1.84, "rev-vdW-DF2": 1.56, "RPBE": 1.56, "ωB97M-V on a cluster": 1.96}, {"member": "to *GeH (a dimer bond)", "note": "Its own record lists a doubt.", "r²SCAN+rVV10": 1.54, "HSE06-D3(BJ)": 1.73, "rev-vdW-DF2": 1.46, "RPBE": 1.44, "ωB97M-V on a cluster": 1.82}, {"member": "to *Si (a back bond)", "note": "Its own record lists a doubt. On its path the second molecule reacts by itself, and relays no proton, and the first only takes its place afterwards.", "r²SCAN+rVV10": 1.48, "HSE06-D3(BJ)": 1.71, "rev-vdW-DF2": 1.43, "RPBE": 1.61, "ωB97M-V on a cluster": 1.75}], "agreement": {"margin": 0.03, "all methods but RPBE and ωB97M-V on a cluster": {"on_each_member's_sign": {"agree": 3, "disagree": 0}, "on_each_pair's_order": {"agree": 2, "disagree": 0, "too_close_to_tell": 1}}, "all methods": {"on_each_member's_sign": {"agree": 3, "disagree": 0}, "on_each_pair's_order": {"agree": 1, "disagree": 2}}, "HSE06-D3(BJ) against r²SCAN+rVV10": {"on_each_member's_sign": {"agree": 3, "disagree": 0}, "on_each_pair's_order": {"agree": 2, "disagree": 0, "too_close_to_tell": 1}, "mean_difference": 0.197, "mean_absolute_difference_as_percent_of_the_mean_size": 12.6, "mean_absolute_difference_in_changes_between_members_as_percent_of_their_mean_size": 31.6}, "rev-vdW-DF2 against r²SCAN+rVV10": {"on_each_member's_sign": {"agree": 3, "disagree": 0}, "on_each_pair's_order": {"agree": 2, "disagree": 0, "too_close_to_tell": 1}, "mean_difference": -0.08, "mean_absolute_difference_as_percent_of_the_mean_size": 5.1, "mean_absolute_difference_in_changes_between_members_as_percent_of_their_mean_size": 31.6}, "RPBE against r²SCAN+rVV10": {"on_each_member's_sign": {"agree": 3, "disagree": 0}, "on_each_pair's_order": {"agree": 1, "disagree": 2}, "mean_difference": -0.0267, "mean_absolute_difference_as_percent_of_the_mean_size": 7.2, "mean_absolute_difference_in_changes_between_members_as_percent_of_their_mean_size": 126.3}, "ωB97M-V on a cluster against r²SCAN+rVV10": {"on_each_member's_sign": {"agree": 3, "disagree": 0}, "on_each_pair's_order": {"agree": 3, "disagree": 0}, "mean_difference": 0.28, "mean_absolute_difference_as_percent_of_the_mean_size": 17.9, "mean_absolute_difference_in_changes_between_members_as_percent_of_their_mean_size": 10.5}}}, {"quantity": "the largest rise on the whole way from the reactants to the products, any desorption included, in eV", "methods_and_checks": ["Plane-wave PAW DFT on slabs in VASP 6.6.1, with no zero-point terms. A learned potential proposed the structures, r²SCAN+rVV10 converged them, and any other method is a single point on those. Where 17 saddles from the same search were set against experiments, mostly for small molecules on silicon and metals, r²SCAN+rVV10's energy from the gas was off by 0.38 eV on average (70% of their mean size), and too low in 16. Against seven measured activation energies of eliminations from silanes, halodisilanes and germanes in the gas, r²SCAN+rVV10 with zero-point terms was off by 0.18 eV on average (8%), and missed our mark on the changes between like reactions (0.28 eV off, or about 100% of their mean size). On those molecules ωB97M-V (7%) and CCSD(T) (5%) met our marks. The highest step of one atom's removal didn't predict the measured activation energies of eight whole etches of Si and SiO₂, and missed our mark. Three of those, all by halogens or their atoms, had a stage for which no path to a stable product was found, and the other five were off by 0.8 eV on average (about 80%). These checks, and any counts of repeated searches, are from calculations in our DFT code, another code. The quickest 26 of 28 steps that were searched afresh in both codes had the same sort of outcome, though in one a search found only a part of the path. Their r²SCAN+rVV10 barriers and other energies differed by a mean 0.018 eV (under 2%), and by at most 0.05 eV but for two reaction energies (0.13 and 0.28 eV), whose searches probably found different products. The other 2 weren't compared. RPBE has no dispersion term, so can put a state that dispersion binds, as it does a large adsorbed molecule, far too high. The methods' agreement is therefore also counted without it. A value “on a cluster” is a hybrid's on the slab, corrected to the named method on a cluster that is cut from it, and so isn't independent of that hybrid's."], "members": [{"member": "to *Ge (a back bond)", "note": "Its own record lists a doubt.", "r²SCAN+rVV10": 1.67, "HSE06-D3(BJ)": 1.84, "rev-vdW-DF2": 1.56, "RPBE": 1.56, "ωB97M-V on a cluster": 1.96}, {"member": "to *GeH (a dimer bond)", "note": "Its own record lists a doubt.", "r²SCAN+rVV10": 1.54, "HSE06-D3(BJ)": 1.73, "rev-vdW-DF2": 1.46, "RPBE": 1.44, "ωB97M-V on a cluster": 1.82}, {"member": "to *Si (a back bond)", "note": "Its own record lists a doubt. On its path the second molecule reacts by itself, and relays no proton, and the first only takes its place afterwards.", "r²SCAN+rVV10": 1.48, "HSE06-D3(BJ)": 1.71, "rev-vdW-DF2": 1.43, "RPBE": 1.61, "ωB97M-V on a cluster": 1.75}], "agreement": {"margin": 0.03, "all methods but RPBE and ωB97M-V on a cluster": {"on_each_member's_sign": {"agree": 3, "disagree": 0}, "on_each_pair's_order": {"agree": 2, "disagree": 0, "too_close_to_tell": 1}}, "all methods": {"on_each_member's_sign": {"agree": 3, "disagree": 0}, "on_each_pair's_order": {"agree": 1, "disagree": 2}}, "HSE06-D3(BJ) against r²SCAN+rVV10": {"on_each_member's_sign": {"agree": 3, "disagree": 0}, "on_each_pair's_order": {"agree": 2, "disagree": 0, "too_close_to_tell": 1}, "mean_difference": 0.197, "mean_absolute_difference_as_percent_of_the_mean_size": 12.6, "mean_absolute_difference_in_changes_between_members_as_percent_of_their_mean_size": 31.6}, "rev-vdW-DF2 against r²SCAN+rVV10": {"on_each_member's_sign": {"agree": 3, "disagree": 0}, "on_each_pair's_order": {"agree": 2, "disagree": 0, "too_close_to_tell": 1}, "mean_difference": -0.08, "mean_absolute_difference_as_percent_of_the_mean_size": 5.1, "mean_absolute_difference_in_changes_between_members_as_percent_of_their_mean_size": 31.6}, "RPBE against r²SCAN+rVV10": {"on_each_member's_sign": {"agree": 3, "disagree": 0}, "on_each_pair's_order": {"agree": 1, "disagree": 2}, "mean_difference": -0.0267, "mean_absolute_difference_as_percent_of_the_mean_size": 7.2, "mean_absolute_difference_in_changes_between_members_as_percent_of_their_mean_size": 126.3}, "ωB97M-V on a cluster against r²SCAN+rVV10": {"on_each_member's_sign": {"agree": 3, "disagree": 0}, "on_each_pair's_order": {"agree": 3, "disagree": 0}, "mean_difference": 0.28, "mean_absolute_difference_as_percent_of_the_mean_size": 17.9, "mean_absolute_difference_in_changes_between_members_as_percent_of_their_mean_size": 10.5}}}, {"quantity": "the saddle's energy from the gas, in eV", "methods_and_checks": ["Plane-wave PAW DFT on slabs in VASP 6.6.1, with no zero-point terms. A learned potential proposed the structures, r²SCAN+rVV10 converged them, and any other method is a single point on those. Where 17 saddles from the same search were set against experiments, mostly for small molecules on silicon and metals, r²SCAN+rVV10's energy from the gas was off by 0.38 eV on average (70% of their mean size), and too low in 16. Against seven measured activation energies of eliminations from silanes, halodisilanes and germanes in the gas, r²SCAN+rVV10 with zero-point terms was off by 0.18 eV on average (8%), and missed our mark on the changes between like reactions (0.28 eV off, or about 100% of their mean size). On those molecules ωB97M-V (7%) and CCSD(T) (5%) met our marks. The highest step of one atom's removal didn't predict the measured activation energies of eight whole etches of Si and SiO₂, and missed our mark. Three of those, all by halogens or their atoms, had a stage for which no path to a stable product was found, and the other five were off by 0.8 eV on average (about 80%). These checks, and any counts of repeated searches, are from calculations in our DFT code, another code. The quickest 26 of 28 steps that were searched afresh in both codes had the same sort of outcome, though in one a search found only a part of the path. Their r²SCAN+rVV10 barriers and other energies differed by a mean 0.018 eV (under 2%), and by at most 0.05 eV but for two reaction energies (0.13 and 0.28 eV), whose searches probably found different products. The other 2 weren't compared. RPBE has no dispersion term, so can put a state that dispersion binds, as it does a large adsorbed molecule, far too high. The methods' agreement is therefore also counted without it. A value “on a cluster” is a hybrid's on the slab, corrected to the named method on a cluster that is cut from it, and so isn't independent of that hybrid's."], "members": [{"member": "to *Ge (a back bond)", "note": "Its own record lists a doubt.", "r²SCAN+rVV10": 0.2, "HSE06-D3(BJ)": 0.52, "rev-vdW-DF2": 0.17, "RPBE": 0.87, "ωB97M-V on a cluster": 0.64}, {"member": "to *GeH (a dimer bond)", "note": "Its own record lists a doubt.", "r²SCAN+rVV10": 0.08, "HSE06-D3(BJ)": 0.4, "rev-vdW-DF2": 0.08, "RPBE": 0.75, "ωB97M-V on a cluster": 0.51}, {"member": "to *Si (a back bond)", "note": "Its own record lists a doubt. On its path the second molecule reacts by itself, and relays no proton, and the first only takes its place afterwards.", "r²SCAN+rVV10": 0.02, "HSE06-D3(BJ)": 0.38, "rev-vdW-DF2": 0.05, "RPBE": 0.91, "ωB97M-V on a cluster": 0.43}], "agreement": {"margin": 0.03, "all methods but RPBE and ωB97M-V on a cluster": {"on_each_member's_sign": {"agree": 2, "disagree": 0, "too_close_to_tell": 1}, "on_each_pair's_order": {"agree": 2, "disagree": 0, "too_close_to_tell": 1}}, "all methods": {"on_each_member's_sign": {"agree": 2, "disagree": 0, "too_close_to_tell": 1}, "on_each_pair's_order": {"agree": 1, "disagree": 2}}, "HSE06-D3(BJ) against r²SCAN+rVV10": {"on_each_member's_sign": {"agree": 2, "disagree": 0, "too_close_to_tell": 1}, "on_each_pair's_order": {"agree": 2, "disagree": 0, "too_close_to_tell": 1}, "mean_difference": 0.333, "mean_absolute_difference_as_percent_of_the_mean_size": 333.3, "mean_absolute_difference_in_changes_between_members_as_percent_of_their_mean_size": 22.2}, "rev-vdW-DF2 against r²SCAN+rVV10": {"on_each_member's_sign": {"agree": 2, "disagree": 0, "too_close_to_tell": 1}, "on_each_pair's_order": {"agree": 2, "disagree": 0, "too_close_to_tell": 1}, "mean_difference": 0.0, "mean_absolute_difference_as_percent_of_the_mean_size": 20.0, "mean_absolute_difference_in_changes_between_members_as_percent_of_their_mean_size": 33.3}, "RPBE against r²SCAN+rVV10": {"on_each_member's_sign": {"agree": 2, "disagree": 0, "too_close_to_tell": 1}, "on_each_pair's_order": {"agree": 1, "disagree": 2}, "mean_difference": 0.743, "mean_absolute_difference_as_percent_of_the_mean_size": 743.3, "mean_absolute_difference_in_changes_between_members_as_percent_of_their_mean_size": 122.2}, "ωB97M-V on a cluster against r²SCAN+rVV10": {"on_each_member's_sign": {"agree": 2, "disagree": 0, "too_close_to_tell": 1}, "on_each_pair's_order": {"agree": 3, "disagree": 0}, "mean_difference": 0.427, "mean_absolute_difference_as_percent_of_the_mean_size": 426.7, "mean_absolute_difference_in_changes_between_members_as_percent_of_their_mean_size": 16.7}}}, {"quantity": "the adsorption energy, in eV", "methods_and_checks": ["Plane-wave PAW DFT on slabs in VASP 6.6.1, with no zero-point terms. A learned potential proposed the structures, r²SCAN+rVV10 converged them, and any other method is a single point on those. Where 17 saddles from the same search were set against experiments, mostly for small molecules on silicon and metals, r²SCAN+rVV10's energy from the gas was off by 0.38 eV on average (70% of their mean size), and too low in 16. Against seven measured activation energies of eliminations from silanes, halodisilanes and germanes in the gas, r²SCAN+rVV10 with zero-point terms was off by 0.18 eV on average (8%), and missed our mark on the changes between like reactions (0.28 eV off, or about 100% of their mean size). On those molecules ωB97M-V (7%) and CCSD(T) (5%) met our marks. The highest step of one atom's removal didn't predict the measured activation energies of eight whole etches of Si and SiO₂, and missed our mark. Three of those, all by halogens or their atoms, had a stage for which no path to a stable product was found, and the other five were off by 0.8 eV on average (about 80%). These checks, and any counts of repeated searches, are from calculations in our DFT code, another code. The quickest 26 of 28 steps that were searched afresh in both codes had the same sort of outcome, though in one a search found only a part of the path. Their r²SCAN+rVV10 barriers and other energies differed by a mean 0.018 eV (under 2%), and by at most 0.05 eV but for two reaction energies (0.13 and 0.28 eV), whose searches probably found different products. The other 2 weren't compared. RPBE has no dispersion term, so can put a state that dispersion binds, as it does a large adsorbed molecule, far too high. The methods' agreement is therefore also counted without it. A value “on a cluster” is a hybrid's on the slab, corrected to the named method on a cluster that is cut from it, and so isn't independent of that hybrid's."], "members": [{"member": "to *Ge (a back bond)", "note": "Its own record lists a doubt.", "r²SCAN+rVV10": -1.46, "HSE06-D3(BJ)": -1.32, "rev-vdW-DF2": -1.38, "RPBE": -0.69, "ωB97M-V on a cluster": -1.32}, {"member": "to *GeH (a dimer bond)", "note": "Its own record lists a doubt.", "r²SCAN+rVV10": -1.46, "HSE06-D3(BJ)": -1.33, "rev-vdW-DF2": -1.38, "RPBE": -0.7, "ωB97M-V on a cluster": -1.31}, {"member": "to *Si (a back bond)", "note": "Its own record lists a doubt. On its path the second molecule reacts by itself, and relays no proton, and the first only takes its place afterwards.", "r²SCAN+rVV10": -1.46, "HSE06-D3(BJ)": -1.33, "rev-vdW-DF2": -1.39, "RPBE": -0.7, "ωB97M-V on a cluster": -1.32}], "agreement": {"margin": 0.03, "all methods but RPBE and ωB97M-V on a cluster": {"on_each_member's_sign": {"agree": 3, "disagree": 0}, "on_each_pair's_order": {"agree": 0, "disagree": 0, "too_close_to_tell": 3}}, "all methods": {"on_each_member's_sign": {"agree": 3, "disagree": 0}, "on_each_pair's_order": {"agree": 0, "disagree": 0, "too_close_to_tell": 3}}, "HSE06-D3(BJ) against r²SCAN+rVV10": {"on_each_member's_sign": {"agree": 3, "disagree": 0}, "on_each_pair's_order": {"agree": 0, "disagree": 0, "too_close_to_tell": 3}, "mean_difference": 0.133, "mean_absolute_difference_as_percent_of_the_mean_size": 9.1, "mean_absolute_difference_in_changes_between_members_as_percent_of_their_mean_size": null}, "rev-vdW-DF2 against r²SCAN+rVV10": {"on_each_member's_sign": {"agree": 3, "disagree": 0}, "on_each_pair's_order": {"agree": 0, "disagree": 0, "too_close_to_tell": 3}, "mean_difference": 0.0767, "mean_absolute_difference_as_percent_of_the_mean_size": 5.3, "mean_absolute_difference_in_changes_between_members_as_percent_of_their_mean_size": null}, "RPBE against r²SCAN+rVV10": {"on_each_member's_sign": {"agree": 3, "disagree": 0}, "on_each_pair's_order": {"agree": 0, "disagree": 0, "too_close_to_tell": 3}, "mean_difference": 0.763, "mean_absolute_difference_as_percent_of_the_mean_size": 52.3, "mean_absolute_difference_in_changes_between_members_as_percent_of_their_mean_size": null}, "ωB97M-V on a cluster against r²SCAN+rVV10": {"on_each_member's_sign": {"agree": 3, "disagree": 0}, "on_each_pair's_order": {"agree": 0, "disagree": 0, "too_close_to_tell": 3}, "mean_difference": 0.143, "mean_absolute_difference_as_percent_of_the_mean_size": 9.8, "mean_absolute_difference_in_changes_between_members_as_percent_of_their_mean_size": null}}}, {"quantity": "the reaction energy, in eV", "methods_and_checks": ["Plane-wave PAW DFT on slabs in VASP 6.6.1, with no zero-point terms. A learned potential proposed the structures, r²SCAN+rVV10 converged them, and any other method is a single point on those. Where 17 saddles from the same search were set against experiments, mostly for small molecules on silicon and metals, r²SCAN+rVV10's energy from the gas was off by 0.38 eV on average (70% of their mean size), and too low in 16. Against seven measured activation energies of eliminations from silanes, halodisilanes and germanes in the gas, r²SCAN+rVV10 with zero-point terms was off by 0.18 eV on average (8%), and missed our mark on the changes between like reactions (0.28 eV off, or about 100% of their mean size). On those molecules ωB97M-V (7%) and CCSD(T) (5%) met our marks. The highest step of one atom's removal didn't predict the measured activation energies of eight whole etches of Si and SiO₂, and missed our mark. Three of those, all by halogens or their atoms, had a stage for which no path to a stable product was found, and the other five were off by 0.8 eV on average (about 80%). These checks, and any counts of repeated searches, are from calculations in our DFT code, another code. The quickest 26 of 28 steps that were searched afresh in both codes had the same sort of outcome, though in one a search found only a part of the path. Their r²SCAN+rVV10 barriers and other energies differed by a mean 0.018 eV (under 2%), and by at most 0.05 eV but for two reaction energies (0.13 and 0.28 eV), whose searches probably found different products. The other 2 weren't compared. RPBE has no dispersion term, so can put a state that dispersion binds, as it does a large adsorbed molecule, far too high. The methods' agreement is therefore also counted without it. A value “on a cluster” is a hybrid's on the slab, corrected to the named method on a cluster that is cut from it, and so isn't independent of that hybrid's."], "members": [{"member": "to *Ge (a back bond)", "note": "Its own record lists a doubt. It's to the lowest product found. The path's own is -0.65 eV in r²SCAN+rVV10.", "r²SCAN+rVV10": -0.79, "HSE06-D3(BJ)": -0.57, "rev-vdW-DF2": -0.62, "RPBE": -0.19}, {"member": "to *GeH (a dimer bond)", "note": "Its own record lists a doubt. It's to the lowest product found. The path's own is -1.47 eV in r²SCAN+rVV10.", "r²SCAN+rVV10": -1.55, "HSE06-D3(BJ)": -1.37, "rev-vdW-DF2": -1.38, "RPBE": -0.92}, {"member": "to *Si (a back bond)", "note": "Its own record lists a doubt. On its path the second molecule reacts by itself, and relays no proton, and the first only takes its place afterwards. It's to the lowest product found. The path's own is -0.94 eV in r²SCAN+rVV10.", "r²SCAN+rVV10": -1.1, "HSE06-D3(BJ)": -0.86, "rev-vdW-DF2": -0.94, "RPBE": -0.56}], "agreement": {"margin": 0.03, "all methods but RPBE": {"on_each_member's_sign": {"agree": 3, "disagree": 0}, "on_each_pair's_order": {"agree": 3, "disagree": 0}}, "all methods": {"on_each_member's_sign": {"agree": 3, "disagree": 0}, "on_each_pair's_order": {"agree": 3, "disagree": 0}}, "HSE06-D3(BJ) against r²SCAN+rVV10": {"on_each_member's_sign": {"agree": 3, "disagree": 0}, "on_each_pair's_order": {"agree": 3, "disagree": 0}, "mean_difference": 0.213, "mean_absolute_difference_as_percent_of_the_mean_size": 18.6, "mean_absolute_difference_in_changes_between_members_as_percent_of_their_mean_size": 7.9}, "rev-vdW-DF2 against r²SCAN+rVV10": {"on_each_member's_sign": {"agree": 3, "disagree": 0}, "on_each_pair's_order": {"agree": 3, "disagree": 0}, "mean_difference": 0.167, "mean_absolute_difference_as_percent_of_the_mean_size": 14.5, "mean_absolute_difference_in_changes_between_members_as_percent_of_their_mean_size": 1.3}, "RPBE against r²SCAN+rVV10": {"on_each_member's_sign": {"agree": 3, "disagree": 0}, "on_each_pair's_order": {"agree": 3, "disagree": 0}, "mean_difference": 0.59, "mean_absolute_difference_as_percent_of_the_mean_size": 51.5, "mean_absolute_difference_in_changes_between_members_as_percent_of_their_mean_size": 11.8}}}]}